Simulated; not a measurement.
{"formula": "LaCu3Cr4O12", "space_group": "Im-3", "property": "Bader charges", "method": {"name": "r²SCAN+U (U = 3 eV on Cu and 1 eV on Cr), with Bader's analysis of the density", "program": "our DFT code", "known_error": "In our tests on over 100 crystals, our DFT code's and VASP's mean charges of an element differed by 0.01 e in the median, and by about 0.3 e at most, in perchlorates, where our DFT code's match a calculation with all the electrons."}, "notes": ["A Bader charge is not an oxidation state: in a salt it's usually smaller, and in an alloy it also counts how the atoms share the space.", "Our own script averages the atoms' charges, and gives any maximum of the density on a bond between two like atoms of a non-metal or metalloid to those atoms.", "The remaining notes are on the crystal's structure and ground state.", "In our tests on oxides, the gap in r²SCAN with a U missed measured ones by 0.5 eV on average, and was about as often too wide as too narrow.", "r²SCAN+U can choose the wrong magnetic order, or give one to a crystal that really has none."], "values": {"mean_charges_e": {"La": 2.13, "Cu": 1.26, "Cr": 1.93, "O": -1.14}, "mean_basin_volumes_Å3": {"La": 15.4, "Cu": 8.9, "Cr": 7.2, "O": 10.4}}, "structure": {"cell": {"a": 7.32}, "sites": [["La", "2a", 0, 0, 0], ["Cu", "6b", 0, 0.5, 0.5], ["Cr", "8c", 0.25, 0.25, 0.25], ["O", "24g", 0, 0.174, 0.3099]], "relaxed_in": "r²SCAN+U (U = 3 eV on Cu and 1 eV on Cr)", "starting_structure": "a calculated one from the Open Quantum Materials Database"}, "ground_state": {"method": "r²SCAN+U", "program": "our DFT code", "energy_above_hull_meV_per_atom": 19, "magnetic_order": "antiferromagnetic"}, "run_times": {"this_property": ["Our DFT code, r²SCAN+U single point with Bader charges (40 atoms, 5×5×5 k-mesh, spin-polarised): 67 s on 16 vCPUs (Intel Xeon)."]}}